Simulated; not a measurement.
{"formula": "Sc2O3", "space_group": "Ia-3", "property": "relaxed structure and ground state", "method": {"name": "PBEsol", "program": "dft", "in_general": "The crystal is relaxed with density functional theory in a plane-wave PAW code, using PBEsol, a GGA functional, with spin. DFT starts from a learned potential's guess (PET-MAD or PET-OMat) where that lies near the starting structure, and from the starting structure too where the guess goes far. A few collinear magnetic orders are tried wherever a moment survives, and the relaxation keeps the starting symmetry unless such an order lowers it. All this is at 0 K, for perfectly ordered crystals, without zero-point energy, spin–orbit coupling, a Hubbard U or long-range dispersion forces."}, "structure": {"cell": {"a": 9.788}, "sites": [["Sc", "8a", 0, 0, 0], ["Sc", "24d", 0.2864, 0, 0.25], ["O", "48e", 0.0955, 0.1415, 0.6311]], "relaxed_in": "PBEsol", "starting_structure": "a measured one from the Crystallography Open Database", "before_relaxation": {"space_group": "Ia-3", "cell": {"a": 9.835}, "sites": [["Sc", "8a", 0, 0, 0], ["Sc", "24d", 0.2849, 0, 0.25], ["O", "48e", 0.0954, 0.1412, 0.6313]]}}, "values": {"volume_Å3_per_atom": 11.72, "density_g_per_cm3": 3.91, "formation_energy_eV_per_atom": -3.644, "band_gap_eV": 3.87, "least_direct_gap_eV": 3.87, "magnetic_order": "none"}, "measured": ["Measured at an unlisted temperature: a = 9.835 Å (Crystal Growth & Design, 2010; COD 4501808). The relaxed volume is 1.4% smaller. In the measured cell, the relaxed fractional coordinates put every atom within 0.02 Å of its measured place."], "notes_on_the_results": {"notes": ["Relaxed Sc₂O₃: space group Ia-3, 40 atoms in the primitive cell, 11.72 Å³ per atom, 3.91 g/cm³", "Neighbours: Sc1 has 6 O at 2.11 Å [ScO₆ octahedron, angles 81 to 99°]. Sc2 has 6 O (2 at 2.08, 2 at 2.10 and 2 at 2.15 Å). O has 4 Sc at 2.08 to 2.15 Å. The shortest Sc–Sc distance is 3.22 Å.", "Formation energy: −3.644 eV per atom, from hcp Sc (space group P6_3/mmc) and O₂ molecules.", "Magnetism: no moments survive from a start with parallel spins.", "Band gap (PBEsol): 3.87 eV, direct, at Γ."]}, "run_times": {"this_calculation": ["The learned potential PET-MAD, first guess at the structure, which DFT may not use (40 atoms): 12 s on 4 vCPUs (AMD EPYC).", "PBEsol single point, 2 runs (40 atoms): 10 s (5×5×5 k-mesh) and 16 s (3×3×3 k-mesh, spin-polarised) on 4 vCPUs (AMD EPYC).", "PBEsol relaxation (40 atoms, 3×3×3 k-mesh, 6 steps): 34 s on 4 vCPUs (AMD EPYC).", "PBEsol single point with band energies (40 atoms, 3×3×3 k-mesh, bands at 25 k-points): 8 s on 16 vCPUs (AMD EPYC).", "PBEsol single point with band energies (40 atoms, 3×3×3 k-mesh, bands at 2 k-points): 6 s on 4 vCPUs (AMD EPYC).", "Together these used 7.3 vCPU-minutes."]}}